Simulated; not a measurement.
{"series": "Wet etching by H₂SO₅, as an oxidant, with 3 further water molecules: Ge–SiH₃, with H or SiH₃ on the centre", "what_changes": "the number of SiH₃ groups on the centre", "about": "These values are gathered from the members' own records, and the series may have further members that aren't given here. A pair of members is compared in the methods that have both. The methods disagree on it if two put it in opposite orders, each by more than any stated margin, and it's otherwise too close to tell if one is within that margin. Signs are counted likewise. A percentage is null where the mean size is within the margin. Agreement between methods doesn't show that they're right.", "quantities": [{"quantity": "the free-energy barrier at 25 °C, in kJ/mol, as the largest rise from the separate reactants, their complex or an intermediate", "methods_and_checks": ["Each cluster is a free molecule, whose name gives the bond that breaks after a dash, or as atoms 1 and 2 of its SMILES, and one step's rate isn't a film's etch rate. The functionals' values are def2-TZVPD single points by PySCF 2.15.1, in SMD water unless another continuum is named, on B3LYP-D4's structures, which a learned potential proposed, and with B3LYP-D4's vibrations. Any CCSD(T) is Psi4 1.11's DLPNO, with MP2's correction to the basis limit and ωB97M-V's solvation. The separate reactants are the cluster alone, and the etchant with its waters, each at 1 mol/L but for water, which is pure. Every method's barrier is along the path whose top is the lowest found by ωB97M-V, though it may start from a minimum beside that path, and every method's highest free energy is on that same path, which needn't be the lowest by the other methods. These calculations missed their check against measurements. ωB97M-V's barriers are 13 kJ/mol (17%) off on average for molecules in water, and order 49 of 53 clearly different pairs rightly, but its differences are about as far off as the measured ones are large. Against films' etch rates it's 27 kJ/mol (30%) off for Si, Ge and their compounds, and 44 (54%) too low for metals' oxides. It orders only 24 of 35 clear pairs of films rightly, and wrongly makes nitride faster than silica in dilute HF, and Ge slower than Si in H₂O₂.", "In our oxidations by peroxides, ωB97M-V is on average 14 kJ/mol (about 12% of the barrier) above CCSD(T) at 100 highest saddles whose O–O is over 1.7 Å, by up to 49, but on average level with it at 292 shorter ones. So a barrier with a long O–O is probably too high, and its choice between two mechanisms with unlike O–O lengths is unreliable.", "The products' complex is the lowest oxidised form that was found, which may lie further steps beyond the last saddle.", "The etchant's parts start together, and the cost of bringing them together from a dilute bath is left out."], "members": [{"member": "GeH₃–SiH₃", "note": "Oxidation in one step. Its zero leaves out the coming together of HSO₅⁻ and H₃O⁺ from a dilute bath, whose free energy is +20 kJ/mol by ωB97M-V at 1 mol/L, from three waters round each. Its record lists a doubt.", "ωB97M-V": 131.5, "PBE0-D3(BJ)": 114.9, "r²SCAN-D4": 87.9, "LC-ωPBE-D3(BJ)": 145.5, "ωB97M-V in C-PCM": 151.4}, {"member": "GeH₂(SiH₃)–SiH₃", "note": "Oxidation in one step. Its zero leaves out the coming together of HSO₅⁻ and H₃O⁺ from a dilute bath, whose free energy is +20 kJ/mol by ωB97M-V at 1 mol/L, from three waters round each.", "ωB97M-V": 130.4, "PBE0-D3(BJ)": 108.9, "r²SCAN-D4": 78.2, "LC-ωPBE-D3(BJ)": 147.2, "ωB97M-V in C-PCM": 142.1}, {"member": "GeH(SiH₃)₂–SiH₃", "note": "Oxidation in one step. Its zero leaves out the coming together of HSO₅⁻ and H₃O⁺ from a dilute bath, whose free energy is +20 kJ/mol by ωB97M-V at 1 mol/L, from three waters round each.", "ωB97M-V": 134.3, "PBE0-D3(BJ)": 106.8, "r²SCAN-D4": 74.9, "LC-ωPBE-D3(BJ)": 151.2, "ωB97M-V in C-PCM": 141.6}], "agreement": {"margin": 4.0, "all methods": {"on_each_member's_sign": {"agree": 3, "disagree": 0}, "on_each_pair's_order": {"agree": 0, "disagree": 1, "too_close_to_tell": 2}}, "PBE0-D3(BJ) against ωB97M-V": {"on_each_member's_sign": {"agree": 3, "disagree": 0}, "on_each_pair's_order": {"agree": 0, "disagree": 0, "too_close_to_tell": 3}, "mean_difference": -21.9, "mean_absolute_difference_as_percent_of_the_mean_size": 16.6, "mean_absolute_difference_in_changes_between_members_as_percent_of_their_mean_size": null}, "r²SCAN-D4 against ωB97M-V": {"on_each_member's_sign": {"agree": 3, "disagree": 0}, "on_each_pair's_order": {"agree": 0, "disagree": 0, "too_close_to_tell": 3}, "mean_difference": -51.7, "mean_absolute_difference_as_percent_of_the_mean_size": 39.2, "mean_absolute_difference_in_changes_between_members_as_percent_of_their_mean_size": null}, "LC-ωPBE-D3(BJ) against ωB97M-V": {"on_each_member's_sign": {"agree": 3, "disagree": 0}, "on_each_pair's_order": {"agree": 0, "disagree": 0, "too_close_to_tell": 3}, "mean_difference": 15.9, "mean_absolute_difference_as_percent_of_the_mean_size": 12.0, "mean_absolute_difference_in_changes_between_members_as_percent_of_their_mean_size": null}, "ωB97M-V in C-PCM against ωB97M-V": {"on_each_member's_sign": {"agree": 3, "disagree": 0}, "on_each_pair's_order": {"agree": 0, "disagree": 0, "too_close_to_tell": 3}, "mean_difference": 13.0, "mean_absolute_difference_as_percent_of_the_mean_size": 9.8, "mean_absolute_difference_in_changes_between_members_as_percent_of_their_mean_size": null}}}, {"quantity": "the path's highest free energy above the separate reactants at 25 °C, in kJ/mol", "methods_and_checks": ["Each cluster is a free molecule, whose name gives the bond that breaks after a dash, or as atoms 1 and 2 of its SMILES, and one step's rate isn't a film's etch rate. The functionals' values are def2-TZVPD single points by PySCF 2.15.1, in SMD water unless another continuum is named, on B3LYP-D4's structures, which a learned potential proposed, and with B3LYP-D4's vibrations. Any CCSD(T) is Psi4 1.11's DLPNO, with MP2's correction to the basis limit and ωB97M-V's solvation. The separate reactants are the cluster alone, and the etchant with its waters, each at 1 mol/L but for water, which is pure. Every method's barrier is along the path whose top is the lowest found by ωB97M-V, though it may start from a minimum beside that path, and every method's highest free energy is on that same path, which needn't be the lowest by the other methods. These calculations missed their check against measurements. ωB97M-V's barriers are 13 kJ/mol (17%) off on average for molecules in water, and order 49 of 53 clearly different pairs rightly, but its differences are about as far off as the measured ones are large. Against films' etch rates it's 27 kJ/mol (30%) off for Si, Ge and their compounds, and 44 (54%) too low for metals' oxides. It orders only 24 of 35 clear pairs of films rightly, and wrongly makes nitride faster than silica in dilute HF, and Ge slower than Si in H₂O₂.", "In our oxidations by peroxides, ωB97M-V is on average 14 kJ/mol (about 12% of the barrier) above CCSD(T) at 100 highest saddles whose O–O is over 1.7 Å, by up to 49, but on average level with it at 292 shorter ones. So a barrier with a long O–O is probably too high, and its choice between two mechanisms with unlike O–O lengths is unreliable.", "The products' complex is the lowest oxidised form that was found, which may lie further steps beyond the last saddle.", "The etchant's parts start together, and the cost of bringing them together from a dilute bath is left out."], "members": [{"member": "GeH₃–SiH₃", "ωB97M-V": 131.5, "PBE0-D3(BJ)": 114.9, "r²SCAN-D4": 87.9, "LC-ωPBE-D3(BJ)": 145.5, "ωB97M-V in C-PCM": 151.4}, {"member": "GeH₂(SiH₃)–SiH₃", "ωB97M-V": 130.4, "PBE0-D3(BJ)": 108.9, "r²SCAN-D4": 78.2, "LC-ωPBE-D3(BJ)": 147.2, "ωB97M-V in C-PCM": 142.1}, {"member": "GeH(SiH₃)₂–SiH₃", "ωB97M-V": 134.3, "PBE0-D3(BJ)": 106.8, "r²SCAN-D4": 74.9, "LC-ωPBE-D3(BJ)": 151.2, "ωB97M-V in C-PCM": 141.6}], "agreement": {"margin": 4.0, "all methods": {"on_each_member's_sign": {"agree": 3, "disagree": 0}, "on_each_pair's_order": {"agree": 0, "disagree": 1, "too_close_to_tell": 2}}, "PBE0-D3(BJ) against ωB97M-V": {"on_each_member's_sign": {"agree": 3, "disagree": 0}, "on_each_pair's_order": {"agree": 0, "disagree": 0, "too_close_to_tell": 3}, "mean_difference": -21.9, "mean_absolute_difference_as_percent_of_the_mean_size": 16.6, "mean_absolute_difference_in_changes_between_members_as_percent_of_their_mean_size": null}, "r²SCAN-D4 against ωB97M-V": {"on_each_member's_sign": {"agree": 3, "disagree": 0}, "on_each_pair's_order": {"agree": 0, "disagree": 0, "too_close_to_tell": 3}, "mean_difference": -51.7, "mean_absolute_difference_as_percent_of_the_mean_size": 39.2, "mean_absolute_difference_in_changes_between_members_as_percent_of_their_mean_size": null}, "LC-ωPBE-D3(BJ) against ωB97M-V": {"on_each_member's_sign": {"agree": 3, "disagree": 0}, "on_each_pair's_order": {"agree": 0, "disagree": 0, "too_close_to_tell": 3}, "mean_difference": 15.9, "mean_absolute_difference_as_percent_of_the_mean_size": 12.0, "mean_absolute_difference_in_changes_between_members_as_percent_of_their_mean_size": null}, "ωB97M-V in C-PCM against ωB97M-V": {"on_each_member's_sign": {"agree": 3, "disagree": 0}, "on_each_pair's_order": {"agree": 0, "disagree": 0, "too_close_to_tell": 3}, "mean_difference": 13.0, "mean_absolute_difference_as_percent_of_the_mean_size": 9.8, "mean_absolute_difference_in_changes_between_members_as_percent_of_their_mean_size": null}}}, {"quantity": "the free energy of the whole reaction with the neutral reagent, between separate molecules with no explicit water at 25 °C, in kJ/mol", "methods_and_checks": ["Each cluster is a free molecule, whose name gives the bond that breaks after a dash, or as atoms 1 and 2 of its SMILES, and one step's rate isn't a film's etch rate. The functionals' values are def2-TZVPD single points by PySCF 2.15.1, in SMD water unless another continuum is named, on B3LYP-D4's structures, which a learned potential proposed, and with B3LYP-D4's vibrations. Any CCSD(T) is Psi4 1.11's DLPNO, with MP2's correction to the basis limit and ωB97M-V's solvation. The separate reactants are the cluster alone, and the etchant with its waters, each at 1 mol/L but for water, which is pure.", "Against eight measured equilibria, ωB97M-V's net reactions are 28 kJ/mol (109%) too favourable for the four in which HF replaces a borate's OH, and 6 (47%) off on average for the rest."], "members": [{"member": "GeH₃–SiH₃", "ωB97M-V": -449.5, "PBE0-D3(BJ)": -427.8, "r²SCAN-D4": -431.1, "LC-ωPBE-D3(BJ)": -446.1, "CCSD(T)": -453.9, "ωB97M-V in C-PCM": -445.6}, {"member": "GeH₂(SiH₃)–SiH₃", "ωB97M-V": -440.6, "PBE0-D3(BJ)": -419.1, "r²SCAN-D4": -422.3, "LC-ωPBE-D3(BJ)": -437.4, "CCSD(T)": -444.2, "ωB97M-V in C-PCM": -437.7}, {"member": "GeH(SiH₃)₂–SiH₃", "ωB97M-V": -432.8, "PBE0-D3(BJ)": -411.6, "r²SCAN-D4": -414.9, "LC-ωPBE-D3(BJ)": -429.3, "CCSD(T)": -435.5, "ωB97M-V in C-PCM": -430.7}], "agreement": {"margin": 4.0, "all methods": {"on_each_member's_sign": {"agree": 3, "disagree": 0}, "on_each_pair's_order": {"agree": 3, "disagree": 0}}, "PBE0-D3(BJ) against ωB97M-V": {"on_each_member's_sign": {"agree": 3, "disagree": 0}, "on_each_pair's_order": {"agree": 3, "disagree": 0}, "mean_difference": 21.5, "mean_absolute_difference_as_percent_of_the_mean_size": 4.9, "mean_absolute_difference_in_changes_between_members_as_percent_of_their_mean_size": 3.0}, "r²SCAN-D4 against ωB97M-V": {"on_each_member's_sign": {"agree": 3, "disagree": 0}, "on_each_pair's_order": {"agree": 3, "disagree": 0}, "mean_difference": 18.2, "mean_absolute_difference_as_percent_of_the_mean_size": 4.1, "mean_absolute_difference_in_changes_between_members_as_percent_of_their_mean_size": 3.0}, "LC-ωPBE-D3(BJ) against ωB97M-V": {"on_each_member's_sign": {"agree": 3, "disagree": 0}, "on_each_pair's_order": {"agree": 3, "disagree": 0}, "mean_difference": 3.37, "mean_absolute_difference_as_percent_of_the_mean_size": 0.8, "mean_absolute_difference_in_changes_between_members_as_percent_of_their_mean_size": 1.8}, "CCSD(T) against ωB97M-V": {"on_each_member's_sign": {"agree": 3, "disagree": 0}, "on_each_pair's_order": {"agree": 3, "disagree": 0}, "mean_difference": -3.57, "mean_absolute_difference_as_percent_of_the_mean_size": 0.8, "mean_absolute_difference_in_changes_between_members_as_percent_of_their_mean_size": 10.2}, "ωB97M-V in C-PCM against ωB97M-V": {"on_each_member's_sign": {"agree": 3, "disagree": 0}, "on_each_pair's_order": {"agree": 3, "disagree": 0}, "mean_difference": 2.97, "mean_absolute_difference_as_percent_of_the_mean_size": 0.7, "mean_absolute_difference_in_changes_between_members_as_percent_of_their_mean_size": 10.8}}}]}